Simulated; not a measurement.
{"material": "Bi(0001) on B-ended ScB₂(11−21) (aluminium diboride structure)", "family": "metal films on borides", "design": {"metal": "Bi(0001)", "substrate": "ScB2(11-21):B"}, "interface": "Bi(0001) on B-ended ScB₂(11−21) (aluminium diboride structure)", "metal_structure": "α-arsenic", "model": "A clean film on a clean face, at 0 K. It is strained to a common cell with at least six of its atoms to a layer, and never to a smaller one or a multiple of that, even where the two lattices match, so it usually meets the face at many different sites. The work of adhesion is the work to part them, or twice the metal's surface energy if that is less. The contact angle follows from it by the Young–Dupré equation.", "method": "r²SCAN+rVV10 with PAW at 450 eV, in the DFT code. The learned potential PET-MAD searched for the face's reconstruction and the film's placing, and DFT relaxed the lowest that it found, with the ceramic's lower half held and the film's outer layers rigid. There is no dipole correction. Each material's crystal and surface energy, and an insulator's band edges, were calculated once beforehand, and aren't among this design's timed runs.", "check_against_measurements": {"summary": "The work of adhesion was compared with published wetting, mostly read at second hand (Samsonov 1973, Passerone 2006 and 2007, and others). Nearly all is of liquid drops, whose works were divided by 0.78, the median ratio of the liquids' measured tensions to the calculated surface energies. On 18 pairs, changes were 1.21 J/m² off, against 1.36 for predicting none. All 18 were calculated to wet fully, though 13 were measured at over 90°, perhaps on oxidised faces. Each value is then twice the metal's surface energy, whatever the substrate. With one disputed pair, Cu on TiB₂, the method is no better than predicting no change. The height is unchecked. Those pairs are all on TiB₂, ZrB₂ and HfB₂, so the other borides are unchecked, as are films of Sb, Bi and compounds.", "properties": {"work of adhesion": {"bar": "missed, with an error in a change of 1.21 J/m² where at most 0.45 was allowed, and 55% of signs right where 80% were needed", "least_change_taken_as_resolved": "1.3 J/m²"}}}, "warnings": ["This face's ending names its highest atoms, or an ionic crystal's highest cation, which needn't make up its whole outer plane.", "There is no spin–orbit coupling, which weakens the bonds of metallic bismuth, and lowers the conduction edge of a compound of lead or bismuth."], "work_of_adhesion_J_per_m2": 0.62, "work_to_part_J_per_m2": 0.98, "work_to_part_before_sides_relax_J_per_m2": 1.52, "work_to_part_by_PET_MAD_J_per_m2": 0.81, "given_back_as_sides_relax_J_per_m2": {"film": 0.4, "ceramic": 0.14}, "contact_angle_degrees": 0, "metal_surface_energy_J_per_m2": 0.31, "ceramic_surface_energy_mean_of_both_faces_J_per_m2": 3.21, "first_layer_above_highest_ceramic_atom_angstrom": 2.07, "first_layer_to_nearest_ceramic_atom": {"Bi–B": {"least_angstrom": 2.4, "mean_angstrom": 2.58, "film_atoms": 6, "film_atoms_near_the_least": 5, "near_means_within_angstrom": 0.35}, "Bi–Sc": {"least_angstrom": 2.99, "mean_angstrom": 3.31, "film_atoms": 6, "film_atoms_near_the_least": 3, "near_means_within_angstrom": 0.35}}, "in_the_top_angstrom_of_a_cell_of_the_bare_face": "2 B and 1 Sc", "area_angstrom2": 104.7, "film_principal_strains": [0.0037, -0.0173], "angle_as_laid_between_film_shortest_in_plane_bond_and_face_shortest_repeat_degrees": 19.5, "k_mesh": [3, 2, 1], "crystals": ["ScB₂ is indexed in P6/mmm, with a = 3.139 Å, c = 3.518 Å, as DFT relaxed it. It started from the Crystallography Open Database's entry 1510831, which PET-MAD relaxed first.", "Bi is indexed in R-3m, with a = 4.521 Å, c = 12.034 Å, as DFT relaxed it. It started from the Crystallography Open Database's entry 9009658, which PET-MAD relaxed first."], "structure_relaxed_by_PET_MAD": {"cell_angstrom": [[1.556, 8.885, 0.0], [-11.009, 4.443, 0.0], [0.0, 0.0, 30.783]], "elements": ["B", "B", "B", "B", "B", "B", "B", "B", "B", "B", "Sc", "Sc", "Sc", "Sc", "Sc", "B", "B", "B", "B", "B", "B", "B", "B", "B", "B", "Sc", "Sc", "Sc", "Sc", "Sc", "B", "B", "B", "B", "B", "B", "B", "B", "B", "B", "Sc", "Sc", "Sc", "Sc", "Sc", "B", "B", "B", "B", "B", "B", "B", "B", "B", "B", "Sc", "Sc", "Sc", "Sc", "Sc", "B", "B", "B", "B", "B", "B", "B", "B", "B", "B", "Sc", "Sc", "Sc", "Sc", "Sc", "B", "B", "B", "B", "B", "B", "B", "B", "B", "B", "Sc", "Sc", "Sc", "Sc", "Sc", "Bi", "Bi", "Bi", "Bi", "Bi", "Bi", "Bi", "Bi", "Bi", "Bi", "Bi", "Bi", "Bi", "Bi", "Bi", "Bi", "Bi", "Bi", "Bi", "Bi", "Bi", "Bi", "Bi", "Bi", "Bi", "Bi", "Bi", "Bi", "Bi", "Bi", "Bi", "Bi", "Bi", "Bi", "Bi", "Bi"], "positions_angstrom": [[-2.764, 4.336, 13.149], [-4.294, 8.651, 13.125], [-7.42, 4.316, 13.249], [-9.036, 8.726, 13.104], [0.433, 8.644, 13.227], [-3.38, 9.967, 13.251], [-6.452, 5.595, 13.116], [-8.139, 10.014, 13.141], [-0.252, 1.151, 13.258], [-1.814, 5.65, 13.136], [-5.145, 3.63, 12.797], [-6.77, 8.098, 12.695], [-8.3, 12.54, 12.835], [-0.492, 3.698, 12.738], [-2.015, 8.098, 12.702], [-3.929, 1.661, 11.965], [-5.48, 6.11, 11.87], [-7.063, 10.582, 11.98], [-10.236, 6.092, 11.969], [-0.774, 6.137, 11.887], [-2.889, 3.125, 11.978], [-4.458, 7.56, 11.871], [-7.584, 3.154, 11.968], [-9.206, 7.542, 11.966], [0.272, 7.594, 11.876], [-1.592, 1.113, 11.232], [-3.161, 5.569, 11.133], [-4.748, 10.014, 11.223], [-7.893, 5.568, 11.21], [-9.47, 10.019, 11.171], [-1.827, 3.511, 10.515], [-3.396, 7.966, 10.483], [-6.546, 3.521, 10.525], [-8.127, 7.958, 10.507], [1.31, 7.97, 10.49], [-2.371, 9.435, 10.512], [-5.505, 4.973, 10.494], [-7.086, 9.433, 10.515], [-10.228, 4.983, 10.527], [-0.795, 4.985, 10.498], [-4.197, 2.956, 9.792], [-5.78, 7.41, 9.76], [-7.35, 11.852, 9.795], [0.516, 2.954, 9.791], [-1.054, 7.413, 9.76], [-1.336, 9.817, 9.064], [-4.471, 5.374, 9.064], [-6.051, 9.817, 9.064], [-9.186, 5.374, 9.064], [0.244, 5.374, 9.064], [-1.847, 2.413, 9.064], [-3.426, 6.855, 9.064], [-5.005, 11.298, 9.064], [-8.141, 6.855, 9.064], [-9.72, 11.298, 9.064], [-0.516, 0.364, 8.363], [-2.096, 4.807, 8.363], [-3.675, 9.25, 8.363], [-6.81, 4.807, 8.363], [-8.39, 9.25, 8.363], [-5.509, 2.782, 7.606], [-7.089, 7.225, 7.606], [-8.668, 11.668, 7.606], [-0.794, 2.782, 7.606], [-2.374, 7.225, 7.606], [-4.467, 4.26, 7.607], [-6.047, 8.702, 7.607], [-9.182, 4.26, 7.607], [0.248, 4.26, 7.607], [-1.332, 8.702, 7.607], [-3.152, 2.225, 6.86], [-4.732, 6.668, 6.86], [-6.311, 11.11, 6.86], [-9.447, 6.668, 6.86], [-0.017, 6.668, 6.86], [-0.212, 9.096, 6.289], [-3.348, 4.654, 6.289], [-4.927, 9.096, 6.289], [-8.063, 4.654, 6.289], [-9.642, 9.096, 6.289], [-0.79, 1.596, 6.289], [-2.37, 6.038, 6.289], [-3.949, 10.481, 6.289], [-7.085, 6.038, 6.289], [-8.664, 10.481, 6.289], [-5.724, 4.04, 5.5], [-7.304, 8.483, 5.5], [-8.883, 12.925, 5.5], [-1.009, 4.04, 5.5], [-2.589, 8.483, 5.5], [-10.798, 11.34, 14.916], [-13.905, 14.546, 15.661], [-17.093, 17.4, 15.621], [-9.765, 15.736, 15.511], [-13.379, 19.477, 14.481], [-18.037, 13.113, 15.626], [-19.26, 15.629, 16.826], [-11.302, 13.606, 17.008], [-14.199, 17.158, 17.239], [-18.163, 19.894, 17.066], [-11.372, 18.29, 16.907], [-15.522, 12.558, 17.329], [-9.497, 8.827, 19.659], [-12.908, 11.788, 19.659], [-16.318, 14.75, 19.659], [-8.719, 13.269, 19.659], [-12.13, 16.231, 19.659], [-15.54, 19.193, 19.659], [-10.375, 11.295, 21.272], [-13.785, 14.256, 21.272], [-17.196, 17.218, 21.272], [-9.597, 15.737, 21.272], [-13.007, 18.699, 21.272], [-17.974, 12.776, 21.272], [-18.851, 15.244, 23.67], [-11.252, 13.763, 23.67], [-14.663, 16.725, 23.67], [-18.073, 19.686, 23.67], [-10.474, 18.206, 23.67], [-15.441, 12.282, 23.67], [-9.497, 8.827, 25.283], [-12.908, 11.788, 25.283], [-16.318, 14.75, 25.283], [-8.719, 13.269, 25.283], [-12.13, 16.231, 25.283], [-15.54, 19.193, 25.283]]}, "structure_relaxed_by_DFT": {"cell_angstrom": [[1.556, 8.885, 0.0], [-11.009, 4.443, 0.0], [0.0, 0.0, 30.783]], "elements": ["B", "B", "B", "B", "B", "B", "B", "B", "B", "B", "Sc", "Sc", "Sc", "Sc", "Sc", "B", "B", "B", "B", "B", "B", "B", "B", "B", "B", "Sc", "Sc", "Sc", "Sc", "Sc", "B", "B", "B", "B", "B", "B", "B", "B", "B", "B", "Sc", "Sc", "Sc", "Sc", "Sc", "B", "B", "B", "B", "B", "B", "B", "B", "B", "B", "Sc", "Sc", "Sc", "Sc", "Sc", "B", "B", "B", "B", "B", "B", "B", "B", "B", "B", "Sc", "Sc", "Sc", "Sc", "Sc", "B", "B", "B", "B", "B", "B", "B", "B", "B", "B", "Sc", "Sc", "Sc", "Sc", "Sc", "Bi", "Bi", "Bi", "Bi", "Bi", "Bi", "Bi", "Bi", "Bi", "Bi", "Bi", "Bi", "Bi", "Bi", "Bi", "Bi", "Bi", "Bi", "Bi", "Bi", "Bi", "Bi", "Bi", "Bi", "Bi", "Bi", "Bi", "Bi", "Bi", "Bi", "Bi", "Bi", "Bi", "Bi", "Bi", "Bi"], "positions_angstrom": [[-2.735, 4.306, 13.135], [-4.286, 8.671, 13.101], [-7.428, 4.3, 13.219], [-9.02, 8.714, 13.109], [0.435, 8.635, 13.237], [-3.376, 9.978, 13.222], [-6.478, 5.574, 13.071], [-8.113, 9.99, 13.131], [-0.24, 1.146, 13.261], [-1.792, 5.642, 13.122], [-5.122, 3.623, 12.828], [-6.762, 8.087, 12.681], [-8.296, 12.53, 12.834], [-0.481, 3.682, 12.721], [-2.007, 8.089, 12.734], [-3.943, 1.668, 11.926], [-5.493, 6.124, 11.872], [-7.081, 10.58, 11.954], [-10.265, 6.095, 11.945], [-0.785, 6.14, 11.864], [-2.897, 3.141, 11.93], [-4.481, 7.574, 11.869], [-7.598, 3.165, 11.934], [-9.218, 7.562, 11.935], [0.262, 7.605, 11.856], [-1.598, 1.11, 11.23], [-3.163, 5.569, 11.133], [-4.757, 10.028, 11.207], [-7.919, 5.574, 11.188], [-9.479, 10.022, 11.174], [-1.833, 3.509, 10.496], [-3.405, 7.972, 10.486], [-6.55, 3.525, 10.508], [-8.131, 7.96, 10.494], [1.303, 7.971, 10.479], [-2.375, 9.433, 10.505], [-5.514, 4.977, 10.494], [-7.091, 9.435, 10.501], [-10.232, 4.983, 10.511], [-0.794, 4.991, 10.482], [-4.198, 2.957, 9.798], [-5.782, 7.408, 9.765], [-7.355, 11.851, 9.802], [0.516, 2.955, 9.794], [-1.058, 7.412, 9.773], [-1.336, 9.817, 9.064], [-4.471, 5.374, 9.064], [-6.051, 9.817, 9.064], [-9.186, 5.374, 9.064], [0.244, 5.374, 9.064], [-1.847, 2.413, 9.064], [-3.426, 6.855, 9.064], [-5.005, 11.298, 9.064], [-8.141, 6.855, 9.064], [-9.72, 11.298, 9.064], [-0.516, 0.364, 8.363], [-2.096, 4.807, 8.363], [-3.675, 9.25, 8.363], [-6.81, 4.807, 8.363], [-8.39, 9.25, 8.363], [-5.509, 2.782, 7.606], [-7.089, 7.225, 7.606], [-8.668, 11.668, 7.606], [-0.794, 2.782, 7.606], [-2.374, 7.225, 7.606], [-4.467, 4.26, 7.607], [-6.047, 8.702, 7.607], [-9.182, 4.26, 7.607], [0.248, 4.26, 7.607], [-1.332, 8.702, 7.607], [-3.152, 2.225, 6.86], [-4.732, 6.668, 6.86], [-6.311, 11.11, 6.86], [-9.447, 6.668, 6.86], [-0.017, 6.668, 6.86], [-0.212, 9.096, 6.289], [-3.348, 4.654, 6.289], [-4.927, 9.096, 6.289], [-8.063, 4.654, 6.289], [-9.642, 9.096, 6.289], [-0.79, 1.596, 6.289], [-2.37, 6.038, 6.289], [-3.949, 10.481, 6.289], [-7.085, 6.038, 6.289], [-8.664, 10.481, 6.289], [-5.724, 4.04, 5.5], [-7.304, 8.483, 5.5], [-8.883, 12.925, 5.5], [-1.009, 4.04, 5.5], [-2.589, 8.483, 5.5], [-10.845, 11.433, 15.032], [-13.904, 14.566, 15.639], [-17.085, 17.375, 15.592], [-9.761, 15.787, 15.485], [-13.169, 19.36, 14.603], [-17.955, 13.002, 15.629], [-19.219, 15.535, 16.775], [-11.296, 13.725, 17.057], [-14.302, 17.145, 17.329], [-18.173, 19.851, 17.039], [-11.475, 18.393, 17.014], [-15.428, 12.505, 17.331], [-9.508, 8.826, 19.613], [-12.919, 11.788, 19.613], [-16.329, 14.75, 19.613], [-8.73, 13.269, 19.613], [-12.141, 16.231, 19.613], [-15.551, 19.192, 19.613], [-10.386, 11.294, 21.226], [-13.796, 14.256, 21.226], [-17.207, 17.218, 21.226], [-9.608, 15.737, 21.226], [-13.018, 18.699, 21.226], [-17.985, 12.775, 21.226], [-18.862, 15.243, 23.624], [-11.263, 13.762, 23.624], [-14.674, 16.724, 23.624], [-18.084, 19.686, 23.624], [-10.485, 18.205, 23.624], [-15.452, 12.282, 23.624], [-9.508, 8.826, 25.237], [-12.919, 11.788, 25.237], [-16.329, 14.75, 25.237], [-8.73, 13.269, 25.237], [-12.141, 16.231, 25.237], [-15.551, 19.192, 25.237]]}, "work_of_adhesion_is_capped": "The calculated work to part is larger than the metal's own work of cohesion, so the work of adhesion is the latter. The work to part is the interface's, and a margin of under about 0.1 J/m² doesn't settle which would break first.", "run_times": ["search of a film's placings with PET-MAD (126 atoms): 136 s on 16 vCPUs (AMD EPYC).", "r²SCAN+rVV10 relaxation of a slab, 5 runs (36 to 126 atoms): 34 to 178 s each on 16 vCPUs (AMD EPYC, Intel Xeon)."]}